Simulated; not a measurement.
{"material": "YB₁₂ on 6H-SiC(0001)", "family": "contacts to silicon carbide", "design": {"semiconductor": "6H-SiC", "face": "(0001)", "contact": "YB12"}, "name": "YB₁₂ on 6H-SiC(0001)", "semiconductor": "6H-SiC", "semiconductor_face": "(0001)", "contact": "YB12", "contact_structure": "relaxed from COD 2310102", "contact_space_group": "Fm-3m", "spin": "none, so any magnetic order is left out", "terminating_element": null, "segregated_element": null, "method": "Periodic cells of alternating semiconductor and contact, each with two interfaces and its own orientation of the contact, which takes the strain. The learned potential PET-MAD chose each cell's endings and arrangement. Our DFT code then relaxed all but the semiconductor's middle in r²SCAN (PAW, 480 eV). A barrier joins r²SCAN's Fermi level to the bulk's HSE06 band edges through the electrostatic potential in that middle, with spin–orbit coupling in the valence edge. It is the named face's, and the interface energy is the mean of that face's and the opposite one's. The interface energy is against the bulk semiconductor and the strained contact, whose strain energy is the learned potential's, at the chemical potentials given, which are in the middle of any range that is left free, and against the pure element for any added atoms. That with no reservoir has each cell at the potentials that favour it least, of those that the two crystals allow. A relaxation has settled once its forces are under 0.12 eV/Å and the next step promises under 0.03 eV, or once they are under 0.35 eV/Å and two steps have gained under 0.03 eV.", "check_against_measurements": {"summary": "This method failed its comparison with measurements on such contacts. Against 8 published barriers of cleanly laid or reacted contacts on bare 6H-SiC, it was 0.39 eV off (root mean square), and 0.18 eV too high on average. Seven more, on oxygen-covered 3C-SiC, were 0.71 eV too low. Over all 15, the difference between two contacts was 0.51 eV off, which is worse than the 0.41 eV of predicting none, and had the right sign in only 12 of 23 pairs that differ by 0.2 eV or more. Most compounds, and interface energies, are unchecked. The calculated gaps are 0.11 to 0.14 eV under the measured ones in Hara's thesis (Kyoto University). So these values are this method's, and aren't known to be a real contact's.", "properties": {}}, "notes": ["with one cell, the barrier is that of the arrangement found, and another search could give a different one", "on this polar face the barrier is rough, as the potential's slope in the semiconductor's middle is followed in a straight line to the face", "every interface is clean and at 0 K; the search lets the outer 3 to 4 Å of each crystal mix, which for a reactive metal can take up most or all of the contact, as that may be only 11 Å thick", "the search is short and can miss the lowest arrangement, and the barriers have no image lowering or band bending", "the k-mesh is shifted to leave out the zone's centre, so states at a band's very edge aren't sampled; a negative barrier means that the Fermi level lies in the band, and its size is rough", "VASP supplied the band edges' small steps from the k-mesh to the true extrema, and the spin–orbit shift", "the search could add or remove outer atoms, so the element that meets the contact needn't be the one that usually ends this face"], "electron_barrier_eV": 2.22, "hole_barrier_eV": 0.69, "hse06_band_gap_eV": 2.91, "interface_energy_J_per_m2": 1.54, "interface_energy_with_no_reservoir_J_per_m2": 1.82, "values_are": "means over the cells", "cells_without_a_result": 0, "barrier_standard_error_eV": 0.27, "barrier_standard_error_is": "from the 0.27 eV by which such a contact's cells usually scatter", "chemical_potentials_against_the_elements_eV": {"Si": -0.36, "C": -0.36, "Y": -1.74, "B": -0.14}, "cells": [{"contact_face": "(111)", "contact_strains_percent": [0.6, 0.6], "area_angstrom2": 24.6, "formula": "C27B42Si27Y4", "electron_barrier_eV": 2.22, "hole_barrier_eV": 0.69, "interface_energy_J_per_m2": 1.54, "rough_electron_barrier_at_the_opposite_face_eV": 1.36, "k_mesh": [6, 6, 1], "largest_force_eV_per_angstrom": 0.069, "relaxation_settled": true, "thickest_mixed_layer_angstrom": 0.0, "contact_atoms": 46, "contact_atoms_over_3.6_angstrom_from_the_semiconductors": 32, "structure_from_the_learned_potential": {"lattice_angstrom": [[0.0, 5.329, 0.0], [-4.615, -2.664, 0.0], [-0.001, -0.006, 38.482]], "species": ["B", "B", "B", "B", "B", "B", "B", "B", "B", "Y", "B", "B", "B", "C", "C", "C", "Si", "Si", "Si", "C", "C", "C", "Si", "Si", "Si", "C", "C", "C", "Si", "Si", "Si", "C", "C", "C", "Si", "Si", "Si", "C", "C", "C", "Si", "Si", "Si", "C", "C", "C", "Si", "Si", "Si", "C", "C", "C", "Si", "Si", "Si", "C", "C", "C", "Si", "Si", "Si", "C", "C", "C", "Si", "Si", "Si", "B", "B", "B", "Y", "B", "B", "B", "B", "B", "B", "B", "B", "B", "B", "B", "B", "Y", "B", "B", "B", "B", "B", "B", "B", "B", "B", "B", "B", "B", "Y", "B", "B", "B"], "cartesian_positions_angstrom": [[-3.023, -1.744, -14.717], [-4.608, 0.82, -14.715], [-1.598, 0.911, -14.713], [-1.52, 4.45, -14.673], [-4.611, -0.915, -14.671], [-3.098, 1.779, -14.667], [-0.395, 4.349, -13.236], [-3.574, 2.806, -13.235], [-0.647, 0.827, -13.235], [-3.077, -0.003, -12.539], [-0.791, 3.379, -11.866], [-2.536, 2.951, -11.864], [-1.293, 1.654, -11.865], [-0.026, 3.527, -10.402], [-3.044, 3.541, -10.403], [-1.548, 0.919, -10.402], [-4.609, -0.914, -9.761], [-3.102, 1.78, -9.761], [-1.522, -0.871, -9.76], [-4.606, -0.899, -7.872], [-3.091, 1.773, -7.872], [-1.536, -0.876, -7.871], [-1.539, 2.663, -7.252], [-3.078, -0.0, -7.235], [-4.616, -2.665, -7.227], [-3.078, 0.0, -5.343], [-0.002, 0.0, -5.338], [-1.539, 2.664, -5.353], [-0.001, 1.778, -4.72], [-1.539, 4.439, -4.72], [-3.076, 1.777, -4.72], [0.0, 1.776, -2.831], [-1.538, 4.441, -2.831], [-3.077, 1.776, -2.831], [-1.538, 0.888, -2.204], [-3.077, -1.776, -2.204], [0.0, 3.553, -2.204], [-1.538, 0.888, -0.317], [-3.077, -1.776, -0.317], [0.0, 3.553, -0.317], [-3.077, 0.0, 0.314], [0.0, 0.0, 0.314], [-1.538, 2.664, 0.314], [-3.077, 0.0, 2.206], [0.0, 0.0, 2.206], [-1.538, 2.664, 2.206], [-1.538, 0.888, 2.831], [-3.077, -1.776, 2.831], [0.0, 3.553, 2.831], [-1.533, 0.889, 4.717], [-3.079, -1.78, 4.717], [-0.003, 3.558, 4.717], [0.005, 1.787, 5.351], [-1.55, 4.441, 5.352], [-3.071, 1.768, 5.351], [-3.066, 1.76, 7.234], [-4.606, -0.869, 7.234], [-1.56, -0.887, 7.234], [-4.616, 2.666, 7.81], [-1.539, 2.666, 7.881], [-3.078, 0.002, 7.939], [-4.616, 2.666, 9.62], [-1.54, 2.665, 9.766], [-3.078, 0.001, 9.936], [-1.428, 4.434, 10.422], [-3.128, 1.876, 10.424], [-0.062, 1.685, 10.425], [-0.669, 4.565, 12.347], [-0.321, 0.965, 12.349], [-3.616, 2.461, 12.351], [-3.072, -0.002, 12.962], [-2.567, 2.537, 13.7], [-1.13, 3.621, 13.699], [-0.908, 1.836, 13.7], [-4.624, 0.87, 15.134], [-1.542, 0.902, 15.135], [-3.057, 3.545, 15.137], [-3.122, 1.741, 15.175], [-1.54, -0.835, 15.176], [-4.563, -0.919, 15.18], [-2.071, 1.774, 16.621], [-2.034, 3.57, 16.622], [-0.5, 2.64, 16.623], [-4.612, 2.659, 17.312], [-2.56, 0.896, 18.016], [-4.111, -0.007, 18.018], [-2.552, -0.899, 18.019], [-0.017, 1.758, 19.474], [-1.514, 0.891, 19.47], [-3.076, 1.789, 19.476], [-3.076, 3.52, 19.473], [-0.022, 3.557, 19.476], [-1.521, 4.421, 19.481], [-3.583, -0.911, 20.931], [-3.604, 0.886, 20.933], [-2.039, 0.007, 20.933], [-1.537, 2.656, 21.64], [-4.072, -1.789, 22.325], [-1.035, 0.023, 22.328], [-4.121, 1.746, 22.328]]}, "structure_relaxed_in_r2scan": {"lattice_angstrom": [[0.0, 5.329, 0.0], [-4.615, -2.664, 0.0], [-0.016, -0.007, 38.506]], "species": ["B", "B", "B", "B", "B", "B", "B", "B", "B", "Y", "B", "B", "B", "C", "C", "C", "Si", "Si", "Si", "C", "C", "C", "Si", "Si", "Si", "C", "C", "C", "Si", "Si", "Si", "C", "C", "C", "Si", "Si", "Si", "C", "C", "C", "Si", "Si", "Si", "C", "C", "C", "Si", "Si", "Si", "C", "C", "C", "Si", "Si", "Si", "C", "C", "C", "Si", "Si", "Si", "C", "C", "C", "Si", "Si", "Si", "B", "B", "B", "Y", "B", "B", "B", "B", "B", "B", "B", "B", "B", "B", "B", "B", "Y", "B", "B", "B", "B", "B", "B", "B", "B", "B", "B", "B", "B", "Y", "B", "B", "B"], "cartesian_positions_angstrom": [[-3.03, -1.746, -14.706], [-4.603, 0.835, -14.72], [-1.583, 0.907, -14.705], [-1.53, 4.452, -14.675], [-4.608, -0.898, -14.682], [-3.083, 1.773, -14.671], [-0.412, 4.364, -13.238], [-3.56, 2.768, -13.227], [-0.609, 0.847, -13.232], [-3.08, -0.004, -12.538], [-0.79, 3.401, -11.884], [-2.531, 2.964, -11.874], [-1.276, 1.647, -11.882], [-0.028, 3.531, -10.406], [-3.049, 3.542, -10.402], [-1.549, 0.921, -10.411], [-4.612, -0.913, -9.757], [-3.105, 1.784, -9.758], [-1.522, -0.873, -9.758], [-4.608, -0.897, -7.871], [-3.092, 1.77, -7.871], [-1.539, -0.875, -7.87], [-1.541, 2.664, -7.251], [-3.079, -0.001, -7.233], [-4.617, -2.666, -7.226], [-3.078, -0.001, -5.343], [-0.001, -0.001, -5.339], [-1.54, 2.664, -5.354], [-0.002, 1.776, -4.716], [-1.54, 4.439, -4.716], [-3.077, 1.776, -4.716], [0.0, 1.776, -2.831], [-1.538, 4.441, -2.831], [-3.077, 1.776, -2.831], [-1.538, 0.888, -2.204], [-3.077, -1.776, -2.204], [0.0, 3.553, -2.204], [-1.538, 0.888, -0.317], [-3.077, -1.776, -0.317], [0.0, 3.553, -0.317], [-3.077, 0.0, 0.314], [0.0, 0.0, 0.314], [-1.538, 2.664, 0.314], [-3.077, 0.0, 2.206], [0.0, 0.0, 2.206], [-1.538, 2.664, 2.206], [-1.538, 0.888, 2.831], [-3.077, -1.776, 2.831], [0.0, 3.553, 2.831], [-1.532, 0.889, 4.714], [-3.077, -1.78, 4.714], [-0.0, 3.558, 4.714], [0.007, 1.786, 5.346], [-1.546, 4.442, 5.346], [-3.069, 1.768, 5.347], [-3.065, 1.764, 7.229], [-4.603, -0.874, 7.229], [-1.55, -0.887, 7.228], [-4.611, 2.666, 7.811], [-1.534, 2.666, 7.866], [-3.072, 0.001, 7.921], [-4.609, 2.668, 9.628], [-1.531, 2.667, 9.75], [-3.07, 0.003, 9.917], [-1.428, 4.428, 10.411], [-3.107, 1.878, 10.411], [-0.057, 1.698, 10.409], [-0.677, 4.557, 12.359], [-0.326, 0.968, 12.356], [-3.611, 2.448, 12.345], [-3.074, -0.003, 12.961], [-2.583, 2.56, 13.698], [-1.115, 3.614, 13.707], [-0.936, 1.808, 13.702], [-4.617, 0.868, 15.146], [-1.543, 0.891, 15.153], [-3.062, 3.548, 15.141], [-3.11, 1.738, 15.173], [-1.545, -0.849, 15.189], [-4.569, -0.91, 15.172], [-2.066, 1.771, 16.633], [-2.051, 3.558, 16.634], [-0.505, 2.647, 16.63], [-4.618, 2.655, 17.303], [-2.561, 0.894, 18.032], [-4.116, -0.006, 18.028], [-2.562, -0.905, 18.032], [-0.019, 1.759, 19.488], [-1.521, 0.893, 19.489], [-3.076, 1.791, 19.489], [-3.077, 3.525, 19.497], [-0.02, 3.56, 19.488], [-1.519, 4.425, 19.485], [-3.601, -0.906, 20.952], [-3.6, 0.89, 20.949], [-2.043, -0.009, 20.949], [-1.542, 2.659, 21.667], [-4.097, -1.784, 22.348], [-1.042, 0.002, 22.35], [-4.111, 1.755, 22.347]]}}], "notes_on_the_results": {"notes": ["the search could add or remove atoms at the chemical potentials given, as if from a reservoir, and the interface energy includes what that gained; had the two crystals been their only source, with pure elements left over, the same cells would give 1.82 J/m², or less if those elements reacted in turn"]}, "run_times": ["structure search with the learned potential PET-MAD (100 atoms): 446 s on 16 vCPUs (AMD EPYC).", "r²SCAN relaxation in our DFT code (100 atoms): 82 s on 16 vCPUs (AMD EPYC).", "r²SCAN single point in our DFT code (100 atoms): 126 s on 16 vCPUs (Intel Xeon)."]}